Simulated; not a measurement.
{"formula": "Zr2TiNi2", "space_group": "P4/mbm", "property": "plasma frequency and Fermi velocity", "method": {"name": "r²SCAN", "program": "The DFT code and BoltzTraP2 26.3.1", "known_error": "In our tests on 28 metals, its plasma frequencies missed the measured ones by 13% in the median and were mostly too high, most of all in the magnets Fe and FeSn, at 1.7 and 2.6 times the measured."}, "notes": ["BoltzTraP2 interpolated the bands from 725 irreducible k-points. The sums over the Fermi surface are at 300 K, without spin–orbit coupling, averaged over magnetic domains. The plasma frequency is Drude's, unscreened. All electrons are taken to have one mean free path λ, which isn't calculated. Correlations that make electrons heavier are left out.", "These are the figures of the magnetic order that is given, and can change much with that order."], "caution": "The crystal's structure or ground state is in some doubt; see the notes after the results.", "values": {"plasma_frequency_eV": 2.27, "rms_fermi_velocity_1e5_m_per_s": 1.75, "resistivity_times_mean_free_path_1e-16_ohm_m2": 18.6, "lowest_plasma_frequency_eV": 1.68, "highest_plasma_frequency_eV": 3.13, "resistivity_times_mean_free_path_along_best_axis_1e-16_ohm_m2": 10.3, "resistivity_times_mean_free_path_along_worst_axis_1e-16_ohm_m2": 31.1}, "structure": {"cell": {"a": 7.169, "c": 3.252}, "sites": [["Zr", "4g", 0.1719, 0.6719, 0], ["Ti", "2b", 0, 0, 0.5], ["Ni", "4h", 0.3746, 0.8746, 0.5]], "relaxed_in": "r²SCAN", "starting_structure": "a calculated one from the Alexandria database"}, "ground_state": {"method": "r²SCAN", "program": "dft", "energy_above_hull_meV_per_atom": 78, "magnetic_order": "antiferromagnetic", "kind_of_order_is_decided_in_this_method": false}, "notes_on_the_results": {"notes": ["The plasma frequency is 1.68 eV in the ab plane and 3.13 along c, with a root mean square of 2.27. On their own k-mesh, these sums have 1.07 states per eV and atom at the Fermi level.", "The resistivity times λ is 31.1 × 10⁻¹⁶ Ω m² in the ab plane and 10.3 along c, with a harmonic mean of 18.6.", "The remaining notes are on the crystal's structure and ground state.", "The magnetic order is undecided, since the lowest states are too close to rank with confidence. DFT often gives a metal weak moments that the real one lacks, so this one's may not be real."]}, "run_times": {"this_property": ["r²SCAN single point with band energies, 13 runs (20 atoms, 256 k-points, spin-polarised): from 65 s to 3.0 min (both of those: bands at 160 k-points) on 16 vCPUs, summing to 26 min.", "BoltzTraP2, band interpolation and Boltzmann transport, 4 runs (20 atoms): from 5 s (40 bands, 52 irreducible k-points) to 9 s (42 bands, 725 irreducible k-points) on 4 vCPUs (Intel Xeon), summing to 27 s.", "Together these used 7.0 vCPU-hours."]}}